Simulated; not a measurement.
{"formula": "CsAuS3", "space_group": "C2/c", "property": "relaxed structure and formation energy", "method": {"name": "r²SCAN+rVV10", "program": "dft"}, "notes": ["A learned potential took the relaxation's first steps, and DFT finished it. No distortion of lower symmetry was looked for, except any that an order of spins or orbitals brings, so the crystal may be unstable against one.", "The values with spin–orbit coupling rest on a further run, with no atom moved. All the others leave it out.", "The hull is built from a list of measured and predicted phases of these elements, in the same method. Most of those were relaxed by a learned potential and then loosely by DFT, which in a few left the potential's cell as it was.", "In our tests the cohesive energies of 22 transition metals missed by 0.4 eV per atom on average, and a compound carries its elements' errors in proportion.", "A label such as S1 counts that element's sites, in the structure's order.", "The formation energy is relative to bcc Cs, fcc Au and orthorhombic S₈.", "Our list of phases has no other structure of this formula, so none was compared.", "The gap in r²SCAN+rVV10 is typically 20 to 30% too narrow, by our tests."], "structure": {"cell": {"a": 6.199, "b": 13.442, "c": 7.346, "beta": 113.18}, "sites": [["Cs", "4e", 0, 0.1466, 0.25], ["Au", "4e", 0, 0.4197, 0.25], ["S", "4e", 0, 0.814, 0.25], ["S", "8f", 0.2289, 0.4072, 0.07]], "relaxed_in": "r²SCAN+rVV10", "before_relaxation": {"source": "a calculated one, made by putting other elements into a structure from the Materials Project or the Crystallography Open Database and relaxing it with the learned potential PET-OMat", "space_group": "C2/c", "cell": {"a": 6.47, "b": 14.145, "c": 7.571, "beta": 109.27}, "sites": [["Cs", "4e", 0, 0.1417, 0.25], ["Au", "4e", 0, 0.4131, 0.25], ["S", "4e", 0, 0.823, 0.25], ["S", "8f", 0.2445, 0.4091, 0.0872]]}}, "values": {"formation_energy_eV_per_atom": -0.578, "energy_above_hull_meV_per_atom": 0, "cohesive_energy_eV_per_atom": 3.34, "band_gap_eV": 2.21, "gap_is_direct": false, "least_direct_gap_eV": 2.3, "density_g_per_cm3": 5.03, "volume_Å3_per_atom": 28.13, "magnetic_order": "none", "formation_energy_with_spin_orbit_eV_per_atom": -0.571, "band_gap_with_spin_orbit_eV": 2.18, "least_direct_gap_with_spin_orbit_eV": 2.32, "dimensions_of_bonding": 3, "is_polar": false, "nearest_neighbours_Å": {"S–S": 2.1, "Au–S": 2.29, "Cs–S": 3.46}, "neighbours": {"Cs": "8 S at 3.46 to 3.83 Å and 1 Au at 3.67 Å [4 more S at 4.18 to 4.25 Å]", "Au": "4 S (2 at 2.29 and 2 at 3.21 Å, the nearest two 172° apart) [AuS₄, with angles of 80, 87, 106 and 172°; 2 more S at 3.41 Å]", "S1": "2 S at 2.10 Å (107° apart) and 4 Cs (2 at 3.71 and 2 at 3.83 Å)", "S2": "1 S at 2.10 Å, 2 Au at 2.29 and 3.21 Å and 2 Cs at 3.46 and 3.63 Å"}, "lowest_mixture_of_other_formulas": [{"formula": "CsS3", "space_group": "P-1", "share_of_atoms": 0.4, "formation_energy_eV_per_atom": -0.687, "structure_is_from": "the Materials Project"}, {"formula": "CsAuS2", "space_group": "P4/mbm", "share_of_atoms": 0.4, "formation_energy_eV_per_atom": -0.712, "structure_is_from": "our own calculations"}, {"formula": "AuS", "space_group": "C2/m", "share_of_atoms": 0.2, "formation_energy_eV_per_atom": -0.089, "structure_is_from": "our own calculations"}], "energy_above_that_mixture_meV_per_atom": 0}, "notes_on_the_results": {"notes": ["Through its 4 S, Au shares edges with 2 Au. That count leaves out Cs.", "The relaxed crystal is itself among the listed phases, one built by analogy with a form of CsAuSe₃.", "No moments survive from a start with parallel spins.", "The band gap is indirect, from a point near k = (0.58, 0, −0.57) to the zone-boundary point k = (0, 1, 0). The least direct gap lies at the zone-boundary point k = (0, 1, 0). Here k is in the reciprocal axes of the conventional cell."], "on_the_method": {"known_error": "On compounds with a large volume per atom in our tests, it missed measured formation enthalpies by 0.06 eV per atom and volumes by 1.7% on average. Its competing phases and elements may have used any of our builds. Put on one zero, their energies agreed within 0.13 meV per atom in nine of ten, but about one magnetic run in fifty ended in another state."}}, "run_times": {"relaxation_and_ground_state": ["The learned potential PET-MAD, first guess at the structure, which DFT may not use (10 atoms): 10 s on 4 vCPUs (AMD EPYC).", "r²SCAN+rVV10 single point, 2 runs (10 atoms): 8 s (24 k-points) and 11 s (36 k-points, spin-polarised) on 4 vCPUs (Intel Xeon).", "r²SCAN+rVV10 single point (10 atoms, 180 k-points): 6 s on 16 vCPUs (Intel Xeon).", "r²SCAN+rVV10 relaxation (10 atoms, 36 k-points, 8 steps): 9 s on 16 vCPUs (Intel Xeon).", "r²SCAN+rVV10 single point with band energies, 2 runs (10 atoms, 36 k-points): 4 s (bands at 48 k-points) and 8 s (bands at 98 k-points) on 16 vCPUs.", "r²SCAN+rVV10 single point with band energies (10 atoms, 36 k-points, bands at 30 k-points): 16 s on 4 vCPUs (Intel Xeon).", "r²SCAN+rVV10+SOC single point with band energies (10 atoms, 24 k-points, bands at 11 k-points): 10 s on 16 vCPUs (Intel Xeon).", "Together these used 13 vCPU-minutes."]}}